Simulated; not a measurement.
{"formula": "CaZnSnF6", "space_group": "P312", "property": "Raman spectrum", "method": {"name": "harmonic modes at Γ, from force constants, Born charges and Raman tensors by perturbation theory in r²SCAN, with Placzek's formula for a powder's areas at 532 nm and 300 K, off resonance", "program": "The DFT code, with our own scripts for the modes, their symmetries and their areas", "known_error": "In our tests on 40 insulators, half of 110 measured Raman lines were met within 1.4%, and nine in ten within 7%; none of those crystals had an imaginary mode at Γ."}, "notes": ["Strongest means of largest area. Widths aren't calculated, and a narrow line may stand taller.", "Only a few kinds of bond are examined in naming a mode's motion, so it may also stretch others.", "Stability away from Γ wasn't calculated.", "The values leave out spin–orbit coupling.", "The remaining notes are on the crystal's structure and ground state.", "The gap of a halide in r²SCAN is typically 25 to 35% too narrow, by our tests."], "caution": "Some of these results are doubtful; see the notes after them.", "values": {"lines_allowed_by_symmetry": 11, "strongest_line_cm-1": null, "strongest_line_percent_of_area": null, "strongest_line_efficiency_1e-9_per_cm_per_sr": null, "total_efficiency_1e-9_per_cm_per_sr": null, "lines": [{"frequency_cm-1": 55, "symmetry": "E", "area_percent_of_strongest": null, "kinetic_energy_and_motion": "F 60%, Sn 38%"}, {"frequency_cm-1": 118, "symmetry": "E", "area_percent_of_strongest": null, "kinetic_energy_and_motion": "F 94%; turns ZnF₆ groups"}, {"frequency_cm-1": 159, "symmetry": "E", "area_percent_of_strongest": null, "kinetic_energy_and_motion": "F 76%, Sn 20%"}, {"frequency_cm-1": 177, "symmetry": "E", "area_percent_of_strongest": null, "kinetic_energy_and_motion": "F 67%, Zn 19%; bends ZnF₆ groups"}, {"frequency_cm-1": 206, "symmetry": "A1", "area_percent_of_strongest": null, "kinetic_energy_and_motion": "F 100%; bends ZnF₆ groups"}, {"frequency_cm-1": 232, "symmetry": "E", "area_percent_of_strongest": null, "kinetic_energy_and_motion": "Zn 42%, F 34%, Ca 25%; bends ZnF₆ groups"}, {"frequency_cm-1": 269, "symmetry": "E", "area_percent_of_strongest": null, "kinetic_energy_and_motion": "F 96%"}, {"frequency_cm-1": 315, "symmetry": "E", "area_percent_of_strongest": null, "kinetic_energy_and_motion": "F 75%; stretches Zn–F antisymmetrically"}, {"frequency_cm-1": 361, "symmetry": "E", "area_percent_of_strongest": null, "kinetic_energy_and_motion": "F 66%, Ca 31%"}, {"frequency_cm-1": 362, "symmetry": "A1", "area_percent_of_strongest": null, "kinetic_energy_and_motion": "F 100%; bends ZnF₆ groups"}, {"frequency_cm-1": 418, "symmetry": "A1", "area_percent_of_strongest": null, "kinetic_energy_and_motion": "F 100%; stretches Zn–F symmetrically"}], "optical_modes_by_where_symmetry_allows_them": {"Raman": "3A1", "infrared": "5A2", "Raman and infrared": "8E"}, "mean_electronic_permittivity": 2.68}, "structure": {"cell": {"a": 5.631, "c": 5.004}, "sites": [["Ca", "1a", 0, 0, 0], ["Zn", "1c", "1/3", "2/3", 0], ["Sn", "1f", "2/3", "1/3", 0.5], ["F", "6l", 0.0322, 0.3606, 0.2238]], "relaxed_in": "r²SCAN", "starting_structure": "a calculated one from the Alexandria database"}, "ground_state": {"method": "r²SCAN", "program": "dft", "energy_above_hull_meV_per_atom": 111, "magnetic_order": "none"}, "notes_on_the_results": {"notes": ["By the unsettled areas, the line of largest area, at 418 cm⁻¹ and of symmetry A1, has an efficiency of 25.6 × 10⁻⁹ per cm and steradian, and 45% of the area of all the transverse lines. Together, they have 57.0 × 10⁻⁹ per cm and steradian.", "No strongest line or area counts as a value, since the structure is unstable as calculated.", "In the vibration at 418 cm⁻¹, with the largest move of an atom taken as 0.1 Å, the first-order changes of length include +0.09 Å for Zn–F (2.04 Å long) and +0.02 Å for Ca–F (2.25 Å long).", "An imaginary frequency means that in r²SCAN the crystal would distort along that vibration. Moving the atoms along the vibration at 49i cm⁻¹ would lower the space group to P3.", "Polar modes are given at their transverse frequencies, with only the Raman area that is scattered within about 15 cm⁻¹ of those. Their longitudinal and oblique waves scatter at other frequencies, up to 458 cm⁻¹, and are left out of the lines, the total and the shares.", "An imaginary mode, A2 at 49i cm⁻¹, isn't Raman-active, and so isn't among the lines."]}, "run_times": {"this_property": ["r²SCAN DFPT Γ-point phonons, permittivity and Born charges with their ground state (9 atoms, 80 k-points, further k-points of its own for the field's response): 24 s on 16 vCPUs (Intel Xeon).", "r²SCAN DFPT Raman tensors and χ⁽²⁾ with their ground state (9 atoms, 3×3×3 k-mesh, 150-point k-mesh for the density and further k-points of its own for the field's response): 26 s on 16 vCPUs (Intel Xeon).", "Together these used 13 vCPU-minutes."]}}